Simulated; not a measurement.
{"formula": "Ba2MgZrS5", "space_group": "Cmc2_1", "property": "phonon spectrum", "method": {"name": "harmonic phonons by finite displacements in r²SCAN+rVV10", "program": "The DFT code for the forces and phonopy 4.13 for the interpolation, with our own scripts for the force constants and sums", "known_error": "In our tests of r²SCAN on insulators without moments, the highest optical frequency at Γ, without any longitudinal shift, was typically 1.3% from the measured one (91 crystals) and the entropy at 298 K 1.2% (62), with nine in ten within about 6 and 4%, but one soft polar mode was 30% too low."}, "notes": ["The force constants are from frozen waves at 6 distinct wavevectors, on a superlattice that is at least 8 Å across.", "The LO–TO splitting is from Born charges and ε∞ found by perturbation theory with r²SCAN.", "The optical frequencies at Γ are without the shift of the longitudinal modes.", "On a superlattice under 10 Å across the displacements may be off by 5% or more, since it has few of the long waves on which they rest.", "The sums over the modes are given whether or not the crystal survives to each temperature, and leave out anharmonicity and thermal expansion.", "An instability between the calculated wavevectors could be missed, as could a weak one to a uniform strain.", "The Debye temperature is that of a Debye spectrum with the same mean frequency, and can lie far from the usual one, which rests on the sound waves.", "The dispersion's lines are in the reciprocal axes of the conventional cell, and run from Γ up to the wave that doubles the primitive cell. A point with * is interpolated, which is least sure for the lowest branches, and can make a real mode imaginary. At ζ = 0 the longitudinal modes have their shift for that direction. On a superlattice under 10 Å across, a low mode with * can be off by half or more, as one was in our test of HfVGe.", "Wavevectors q are in the reciprocal axes of the conventional cell. After ≡ comes the shortest equivalent one.", "The remaining notes are on the crystal's structure and ground state.", "The gap in r²SCAN+rVV10 is typically 20 to 30% too narrow, by our tests."], "values": {"has_imaginary_modes": false, "highest_frequency_cm-1": 428, "optical_frequencies_at_gamma_cm-1": [44, 52, 52, 57, 58, 64, 72, 79, 85, 87, 99, 100, 100, 102, 102, 115, 121, 129, 131, 153, 158, 159, 165, 181, 181, 187, 194, 204, 206, 208, 213, 216, 218, 222, 228, 233, 237, 242, 250, 263, 265, 279, 287, 293, 296, 328, 330, 381, 382, 402, 425], "highest_longitudinal_frequency_at_gamma_cm-1": 428, "frequencies_at_zone_boundary_cm-1": {"q = (1, 0, 0) ≡ (0, 1, 0)": [30, 42, 45, 45, 48, 50, 54, 60, 68, 68, 69, 75, 85, 87, 97, 100, 101, 105, 117, 118, 133, 142, 155, 158, 159, 165, 180, 182, 188, 191, 206, 206, 213, 215, 218, 221, 225, 226, 230, 240, 253, 257, 266, 266, 286, 297, 311, 312, 334, 357, 381, 382, 403, 426], "q = (0, 0, 1/2)": [32, 32, 32, 32, 52, 52, 54, 54, 66, 66, 83, 83, 84, 84, 100, 100, 109, 109, 124, 124, 133, 133, 156, 156, 161, 161, 181, 181, 194, 194, 205, 205, 210, 210, 217, 217, 232, 232, 237, 237, 248, 248, 267, 267, 289, 289, 296, 296, 330, 330, 382, 382, 423, 423], "q = (1, 0, 1/2) ≡ (0, 1, 1/2)": [42, 42, 44, 44, 51, 51, 54, 54, 61, 61, 77, 77, 89, 89, 98, 98, 101, 101, 121, 121, 133, 133, 156, 156, 163, 163, 181, 181, 189, 189, 206, 206, 217, 217, 217, 217, 224, 224, 238, 238, 255, 255, 265, 265, 292, 292, 311, 311, 341, 341, 382, 382, 417, 417], "q = (1/2, 1/2, 0)": [49, 51, 68, 68, 78, 81, 85, 85, 89, 91, 93, 95, 102, 106, 124, 125, 133, 135, 136, 142, 144, 147, 178, 180, 185, 189, 190, 190, 198, 204, 208, 208, 212, 214, 220, 222, 237, 237, 243, 244, 250, 250, 263, 267, 276, 279, 300, 308, 317, 318, 366, 368, 404, 407], "q = (1/2, 1/2, 1/2)": [50, 50, 68, 68, 79, 79, 85, 85, 91, 91, 95, 95, 103, 103, 124, 124, 133, 133, 139, 139, 146, 146, 179, 179, 187, 187, 191, 191, 200, 200, 209, 209, 213, 213, 220, 220, 237, 237, 244, 244, 250, 250, 266, 266, 277, 277, 304, 304, 317, 317, 367, 367, 406, 406]}, "dispersion_cm-1": {"(ζ, 0, 0)": {"ζ = 0": [0, 0, 0, 44, 52, 57, 58, 64, 69, 72, 79, 87, 88, 99, 100, 102, 102, 115, 121, 129, 131, 132, 158, 159, 165, 181, 181, 185, 187, 194, 204, 208, 213, 216, 216, 222, 228, 233, 237, 242, 250, 263, 265, 279, 287, 290, 293, 296, 328, 330, 381, 400, 402, 425], "ζ = 1/2*": [49, 51, 68, 68, 79, 80, 84, 87, 89, 90, 93, 96, 102, 107, 123, 126, 132, 135, 135, 143, 144, 146, 178, 180, 186, 187, 190, 191, 198, 203, 207, 210, 212, 214, 220, 221, 237, 238, 243, 244, 250, 250, 262, 268, 275, 279, 300, 308, 317, 317, 366, 367, 404, 407], "ζ = 1": [30, 42, 45, 45, 48, 50, 54, 60, 68, 68, 69, 75, 85, 87, 97, 100, 101, 105, 117, 118, 133, 142, 155, 158, 159, 165, 180, 182, 188, 191, 206, 206, 213, 215, 218, 221, 225, 226, 230, 240, 253, 257, 266, 266, 286, 297, 311, 312, 334, 357, 381, 382, 403, 426]}, "(0, ζ, 0)": {"ζ = 0": [0, 0, 0, 44, 52, 52, 57, 58, 64, 72, 79, 85, 88, 100, 100, 101, 102, 105, 116, 121, 129, 131, 153, 158, 159, 166, 181, 181, 187, 194, 204, 206, 208, 213, 216, 218, 222, 233, 237, 240, 250, 263, 264, 279, 284, 287, 295, 318, 328, 356, 381, 382, 402, 428], "ζ = 1/2*": [22, 26, 37, 45, 50, 52, 54, 59, 59, 69, 74, 85, 86, 93, 99, 101, 102, 105, 112, 122, 133, 135, 154, 159, 162, 164, 181, 182, 188, 192, 205, 207, 213, 215, 216, 218, 223, 231, 234, 238, 251, 258, 265, 272, 285, 294, 302, 316, 330, 357, 381, 382, 403, 427], "ζ = 1": [30, 42, 45, 45, 48, 50, 54, 60, 68, 68, 69, 75, 85, 87, 97, 100, 101, 105, 117, 118, 133, 142, 155, 158, 159, 165, 180, 182, 188, 191, 206, 206, 213, 215, 218, 221, 225, 226, 230, 240, 253, 257, 266, 266, 286, 297, 311, 312, 334, 357, 381, 382, 403, 426]}, "(0, 0, ζ)": {"ζ = 0": [0, 0, 0, 44, 52, 55, 57, 58, 64, 73, 79, 85, 87, 99, 100, 100, 102, 112, 115, 126, 131, 134, 153, 158, 159, 165, 181, 181, 194, 194, 204, 206, 208, 213, 216, 218, 228, 233, 236, 239, 242, 257, 265, 268, 284, 293, 296, 296, 329, 330, 381, 382, 420, 425], "ζ = 1/4*": [17, 18, 27, 42, 47, 53, 56, 58, 69, 74, 77, 81, 84, 93, 100, 100, 106, 111, 119, 126, 132, 134, 154, 158, 159, 164, 181, 181, 194, 194, 205, 206, 209, 212, 217, 218, 229, 234, 235, 239, 243, 254, 265, 268, 286, 292, 296, 296, 329, 330, 381, 382, 421, 424], "ζ = 1/2": [32, 32, 32, 32, 52, 52, 54, 54, 66, 66, 83, 83, 84, 84, 100, 100, 109, 109, 124, 124, 133, 133, 156, 156, 161, 161, 181, 181, 194, 194, 205, 205, 210, 210, 217, 217, 232, 232, 237, 237, 248, 248, 267, 267, 289, 289, 296, 296, 330, 330, 382, 382, 423, 423]}}, "density_of_states": {"bin_width_cm-1": 25, "percent_of_modes": [0, 3, 9, 12, 8, 7, 5, 11, 12, 9, 6, 6, 4, 1, 1, 3, 4, 0]}, "mean_frequency_cm-1": 188, "mean_frequency_by_element_cm-1": {"Ba": 91, "Mg": 260, "Zr": 145, "S": 222}, "debye_temperature_of_the_mean_frequency_K": 361, "widest_gap_cm-1": 9, "branch_groups": [{"branches": 50, "range_cm-1": [0, 357], "kinetic_energy_percent": {"S": 57, "Ba": 24, "Zr": 12}}, {"branches": 4, "range_cm-1": [366, 428], "kinetic_energy_percent": {"Mg": 62, "S": 37}}], "zero_point_energy_meV_per_atom": 35.0, "vibrational_free_energy_meV_per_atom": {"50 K": 34, "100 K": 31, "200 K": 12, "298 K": -16, "600 K": -146, "1000 K": -377}, "vibrational_entropy_J_per_K_mol_atoms": {"50 K": 3.7, "100 K": 11.0, "200 K": 23.5, "298 K": 32.3, "600 K": 48.9, "1000 K": 61.5}, "isochoric_heat_capacity_J_per_K_mol_atoms": {"50 K": 6.8, "100 K": 14.5, "200 K": 21.0, "298 K": 23.0, "600 K": 24.4, "1000 K": 24.8}, "isochoric_specific_heat_at_298_K_J_per_g_K": 0.376, "mean_on_site_force_constant_N_per_m": {"Ba": 82, "Mg": 119, "Zr": 147, "S": 103}, "rms_displacement_along_one_axis_at_298_K_Å": {"Ba": 0.104, "Mg": 0.115, "Zr": 0.099, "S": 0.098}, "rms_displacement_along_one_axis_at_0_K_Å": {"Ba": 0.04, "Mg": 0.061, "Zr": 0.042, "S": 0.053}, "rms_displacement_by_axis_at_298_K_Å": {"Ba": {"a": 0.09, "b": 0.106, "c": 0.116}, "Mg": {"a": 0.099, "b": 0.13, "c": 0.114}, "Zr": {"a": 0.102, "b": 0.09, "c": 0.105}, "S": {"a": 0.094, "b": 0.098, "c": 0.102}}}, "structure": {"cell": {"a": 4.024, "b": 17.643, "c": 12.822}, "sites": [["Ba", "4a", 0, 0.1071, 0], ["Ba", "4a", 0, 0.1303, 0.378], ["Mg", "4a", 0, 0.4456, 0.2342], ["Zr", "4a", 0, 0.212, 0.6677], ["S", "4a", 0, 0.0644, 0.6317], ["S", "4a", 0, 0.283, 0.0366], ["S", "4a", 0, 0.3073, 0.3023], ["S", "4a", 0, 0.3515, 0.684], ["S", "4a", 0, 0.498, 0.9012]], "relaxed_in": "r²SCAN+rVV10", "starting_structure": "a calculated one from the Alexandria database"}, "ground_state": {"method": "r²SCAN+rVV10", "program": "dft", "energy_above_hull_meV_per_atom": 39, "magnetic_order": "none"}, "notes_on_the_results": {"notes": ["The zone's boundary is listed only where a wave doubles the cell. The softest mode there has 61% of its kinetic energy on Ba, 20% on S and 17% on Zr. Ba moves furthest."]}, "run_times": {"this_property": ["r²SCAN+rVV10 single point, 145 runs: from 10 s (18 atoms, 64 k-points) to 48 s (36 atoms, 32 k-points) on 16 vCPUs, summing to 58 min.", "r²SCAN DFPT permittivity and Born charges with their ground state (18 atoms, 81 k-points, further k-points of its own for the field's response): 51 s on 16 vCPUs (AMD EPYC).", "phonopy, phonon spectrum and thermal properties from given force constants (18 atoms): 4 s on 4 vCPUs (AMD EPYC).", "phonopy, phonon density of states from given force constants (18 atoms): 3 s on 4 vCPUs (AMD EPYC).", "phonopy, phonon dispersion from given force constants (18 atoms): 2 s on 4 vCPUs (AMD EPYC).", "Together these used 16 vCPU-hours."]}}